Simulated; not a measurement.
{"formula": "Zr4AuC2S", "space_group": "P-6m2", "property": "electric field gradients and quadrupole couplings", "method": {"name": "r²SCAN", "program": "dft", "known_error": "These runs use the DFT code's usual PAW data, as the ground state did."}, "notes": ["The gradients are for atoms at rest. Vzz is the tensor's principal value of largest size. A coupling is the size of eQVzz/h, for the isotope's tabulated quadrupole moment Q (Stone, IAEA, INDC(NDS)-0833, 2021). A site's number counts its element's sites in the structure's order.", "Spin–orbit coupling is left out, which can move the gradients at and beside Au. In our tests it moved some heavy elements' by next to nothing, and Bi's in Bi₂Se₃ by over half.", "At Zr1, Zr2, C and S, a coarser mesh of k-points may change the gradient by up to a quarter, or by 0.04 × 10²¹ V/m² where it is small.", "The gradients are those of the magnetic state, whose order, uneven filling of the orbitals or slight distortion can give a site a gradient or an asymmetry that the structure's symmetry forbids. Where it makes a site's atoms differ, the largest is given. An NQR line leaves out the hyperfine field of that order, which would split it."], "caution": "The crystal's structure or ground state is in some doubt; see the notes after the results.", "structure": {"cell": {"a": 3.388, "c": 13.114}, "sites": [["Zr", "2g", 0, 0, 0.3609], ["Zr", "2h", "1/3", "2/3", 0.1697], ["Au", "1a", 0, 0, 0], ["C", "2i", "2/3", "1/3", 0.2652], ["S", "1d", "1/3", "2/3", 0.5]], "relaxed_in": "r²SCAN", "starting_structure": "a calculated one from the Open Quantum Materials Database"}, "values": {"sites": {"Zr1": {"Vzz_1e21_V_per_m2": 0.09, "asymmetry": 0.0, "isotope": "91Zr", "quadrupole_coupling_size_MHz": 0.372, "highest_NQR_line_MHz": 0.112}, "Zr2": {"Vzz_1e21_V_per_m2": 2.43, "asymmetry": 0.0, "isotope": "91Zr", "quadrupole_coupling_size_MHz": 10.4, "highest_NQR_line_MHz": 3.11}, "Au": {"Vzz_1e21_V_per_m2": -28.9, "asymmetry": 0.0, "Vzz_axis": "along c", "isotope": "197Au", "quadrupole_coupling_size_MHz": 382, "highest_NQR_line_MHz": 191}, "C": {"Vzz_1e21_V_per_m2": 0.2, "asymmetry": 0.0}, "S": {"Vzz_1e21_V_per_m2": 2.65, "asymmetry": 0.0, "isotope": "33S", "quadrupole_coupling_size_MHz": 4.44, "highest_NQR_line_MHz": 2.22}}}, "ground_state": {"method": "r²SCAN", "program": "dft", "energy_above_hull_meV_per_atom": 40, "magnetic_order": "ferromagnetic", "kind_of_order_is_decided_in_this_method": false}, "notes_on_the_results": {"notes": ["By Löwdin's projections in the DFT code, Au's d orbitals hold 9.61 electrons, and dxy + dx²−y² − (dxz + dyz)/2 − dz² is +0.07, with z along the axis of Vzz. These counts move charge from anions to cations, so they compare only between sites with like neighbours, and to about 0.03 electron. A positive imbalance makes Vzz more positive, but uneven p orbitals, which aren't counted, often outweigh it.", "The gradient at Au is less sure than the known error says. Those of linear gold(I) were 11 to 38% too small, and those of square-planar gold(III) up to 1.9 mm/s off, most of all where the measured one is near zero.", "The remaining notes are on the crystal's structure and ground state.", "The magnetic order is undecided, since the lowest states are too close to rank with confidence. DFT often gives a metal weak moments that the real one lacks, so this one's may not be real.", "Spin–orbit coupling takes the ground state's density of states at the Fermi level from 0.46 to 0.58 per eV per atom."]}, "run_times": {"this_property": ["r²SCAN single point with electric field gradients (8 atoms, 4,032 k-points, spin-polarised): 5.7 min on 4 vCPUs (Intel Xeon).", "r²SCAN single point with electric field gradients on a coarser k-mesh as a check (8 atoms, 1,805 k-points, spin-polarised): 3.4 min on 4 vCPUs (Intel Xeon).", "r²SCAN single point (8 atoms, 900 k-points, spin-polarised): 1.7 min on 4 vCPUs (AMD EPYC).", "Together these used 43 vCPU-minutes."]}}